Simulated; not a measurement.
{"step": "SiF2I* → SiF2* + I*", "face": "MnP-type RhSi(011)", "about": "Part of a network of reactions for the thermal atomic layer deposition of RhSi on itself. The slab was cut from the crystal at rev-vdW-DF2's lattice (a = 5.570, b = 3.107, c = 6.393 Å), and is 7.0 Å thick, with its lowest 50% of atoms held and Si outermost. In rev-vdW-DF2 it had the lowest surface energy of 38 endings of 9 low-index faces that aren't polar, each in its smallest cell, at chemical potentials midway between those of the film's equilibria with its two neighbouring solids. In rev-vdW-DF2's tests of this slab with Cl, CO and an adatom, a finer k-mesh than the energies' moved an energy of adsorption by up to 0.02 eV (1.2%), and more held layers by 0.05 eV (3.8%), where the percentages are of those energies' mean size. The film is taken to be this form of the crystal, though it may grow in another, or be amorphous.", "method": "Plane-wave PAW DFT in our DFT code. rev-vdW-DF2 made the structures and vibrations, from starts that learned potentials proposed, and r²SCAN+rVV10, optB88-vdW and RPBE are single points on those structures. optB88-vdW is close kin to rev-vdW-DF2, so their agreement shows little, and RPBE has no dispersion, so it binds large fragments too weakly. A star marks what is adsorbed. Each fragment is alone in its cell on a clean face, where a film that grows is crowded and rough. Energies are electronic, with no zero-point energy unless they say so. The slab is Rh48Si48, with its lowest 48 atoms held, in a cell of 1.58 nm² by 22.5 Å, with a dipole correction. Its k-mesh is 2×2 shifted for structures and 2×2 shifted for energies, which are extrapolated from a Gaussian smearing of 0.2 eV. Each energy had a search for lower electronic states. rev-vdW-DF2's also tested for a magnet, and the other methods have spin only where it found one. Wavenumbers are with the slab held still, so by the reduced mass the stretch of a bond to one of its atoms is too low, by up to about half where that atom is much the lighter. Reactants and products are each at their lowest found, and apart, from runs that aren't among those timed here. Atoms count as bonded within 1.22 times the sum of their covalent radii plus 0.1 Å, and hollows of different stacking aren't told apart.", "search": "The learned potential PET-MAD began 18 scans and 40 guesses with the bonds half made, and refined the lowest, which it also tried at 24 other places. Another learned potential climbed from 32 copies of the lowest tops. DFT tried 3 of the lowest paths, and a lower one may exist. Moves between sites and conformers are taken to be faster than the step. One calculator jumped between all these structures, which is the likely cause of any warning on its trajectory's energy.", "known_errors": ["Against 15 barriers of small molecules on Ru, Rh, Ir and NiAl, derived from measurements (three are those of functionals that match molecular beams, one of them RPBE), the mean absolute error was 0.41 eV (46% of the mean size) in rev-vdW-DF2, 0.50 (55%) in r²SCAN+rVV10, 0.35 (39%) in optB88-vdW and 0.16 (18%) in RPBE. On average rev-vdW-DF2 put the 7 from the gas 0.56 eV (77%) too low, the 5 splittings on the surface 0.29 eV (31%) too low and the 3 recombinations 0.28 eV (22%) too high. In rev-vdW-DF2, 29 differences between them of over 0.2 eV (0.87 on average) were 58% off, and 86% had the right sign. So rev-vdW-DF2 missed our pass mark (0.2 eV and 25%, with differences under 50% off and 85% right in sign). RPBE met it. Trends between faces are barely tested. No measured case had a halogen, a precursor or a large ligand, or was on Mo or a silicide.", "A random 162 steps were searched again on PET-MAD alone, about three times as hard and from another seed. In rev-vdW-DF2 its top was over 0.1 eV lower (about 14% of a typical barrier) in 24, and that much higher in 11. Only 10 of the lower ones were converged saddles that lead to the products, and those were at most 0.5 eV lower.", "As a test of the program alone, VASP made r²SCAN+rVV10 single points on the same structures for 1099 steps of smaller fragments without spin. Its barriers differed from our DFT code's by a mean 0.004 eV (0.6% of their mean size), and by at most 0.03."], "outcome": "The top is a saddle that was converged on DFT's forces, with a negative curvature along its mode. DFT relaxations from its two sides gave the structures before and after it. Those could stop at 0.05 eV/Å, so either may be a shelf and no true minimum.", "top_above_the_reactants_eV": {"rev-vdW-DF2": 0.0, "r²SCAN+rVV10": 0.01, "optB88-vdW": 0.01, "RPBE": 0.01, "range": "0.01 eV, of values near zero (0.01 eV without RPBE)"}, "reaction_energy_eV": {"rev-vdW-DF2": -0.46, "r²SCAN+rVV10": -0.44, "optB88-vdW": -0.41, "RPBE": -0.3, "range": "0.16 eV, 40% of their mean size (0.05 eV without RPBE)", "signs": "agree"}, "rates": {"about": "By transition-state theory, at kT/h over the highest in free energy of the top and the two sides, with no tunnelling, diffusion or count of equivalent paths. Where two fragments meet, a constant is per site, and is to be multiplied by both coverages. The adsorbate's atoms vibrate harmonically on a rigid slab, with imaginary modes and those under 50 cm⁻¹ raised to that, which understates the entropy of what is loosely bound.", "°C": [200, 300, 400], "forward": {"rev-vdW-DF2_zero_point_change_to_the_top_eV": -0.01, "rev-vdW-DF2_prefactor_over_the_top_at_300_°C_per_s": "1.5e+12", "log10_rate_constant_per_s": {"rev-vdW-DF2": [12.2, 12.2, 12.2], "r²SCAN+rVV10": [12.2, 12.2, 12.2], "optB88-vdW": [12.1, 12.1, 12.2], "RPBE": [12.2, 12.2, 12.2], "range": [0.1, 0.1, 0.0], "range_without_RPBE": [0.1, 0.1, 0.0]}}, "backward": {"rev-vdW-DF2_zero_point_change_to_the_top_eV": -0.01, "rev-vdW-DF2_prefactor_over_the_top_at_300_°C_per_s": "1.3e+12", "log10_rate_constant_per_s": {"rev-vdW-DF2": [7.3, 8.1, 8.7], "r²SCAN+rVV10": [7.4, 8.3, 8.9], "optB88-vdW": [7.7, 8.5, 9.0], "RPBE": [9.0, 9.5, 9.9], "range": [1.7, 1.4, 1.2], "range_without_RPBE": [0.4, 0.4, 0.3]}}}, "in_rev-vdW-DF2": {"apart": {"SiF2I*": "Si to 2 Rh; I to 1 Si", "SiF2*": "Si to 2 Rh", "I*": "I to 2 Rh and 1 Si"}, "along_the_path": {"before": {"eV_against_the_top_on_the_structures_mesh": 0.0, "parting_Si2–I4_Å": 2.71, "bonded": "Si to 2 Rh; I to 1 Si"}, "top": {"eV_against_the_top_on_the_structures_mesh": 0.0, "parting_Si2–I4_Å": 2.81, "bonded": "Si to 2 Rh; I to 1 Si"}, "after": {"eV_against_the_top_on_the_structures_mesh": -0.3, "parting_Si2–I4_Å": 4.05, "bonded": "Si to 2 Rh; I to 1 Si"}}, "at_the_top": {"bonds_to_the_slab_Å": {"Si2–Rh(s)": [2.33, 2.68], "I4–Si(s)": [2.64]}, "own_bonds_Å": {"F1–Si2": 1.61, "Si2–F3": 1.62, "Si2–I4": 2.81}, "bader_charge_e": -0.04, "bader_charges_e": {"F1": -0.86, "Si2": 2.04, "F3": -0.87, "I4": -0.35}, "work_function_eV": {"clean": 4.84, "with_it": 5.02}, "d_band_centre_of_the_bonded_atoms_when_clean_eV": -2.06, "largest_move_of_a_slab_atom_Å": 0.21, "wavenumbers_cm-1": "11 37 54 103 126 134 162 189 274 351 775 821", "structure_Å": "F1 0.00 0.00 2.25; Si2 1.02 0.99 1.50; F3 2.24 1.05 2.57; I4 0.12 3.39 2.65; Rh(s) 1.93 0.57 -0.60; Rh(s) -0.66 1.57 -0.51; Si(s) -0.44 3.93 0.13"}}, "doubts": ["Some of these results are doubtful; see the notes after them."], "notes_on_the_results": {"doubts": ["On a rigid slab the saddle has no imaginary mode, so its lowest one is left out of the rates."]}, "run_times": ["a search for a fragment's poses with the learned potential PET-MAD (100 atoms): 593 s on 16 vCPUs (AMD EPYC).", "a search for a step's saddles with the learned potential PET-MAD (100 atoms): 1,346 s on 16 vCPUs (Intel Xeon).", "rev-vdW-DF2 search for a saddle and its ends in our DFT code, with the learned potential PET-MAD choosing the steps (100 atoms): 964 s on 16 vCPUs (Intel Xeon).", "rev-vdW-DF2 relaxation of a slab in our DFT code (96 atoms): 34 s on 16 vCPUs (AMD EPYC).", "rev-vdW-DF2 single point on a slab in our DFT code, with a search for lower electronic states, 3 runs (96 to 100 atoms): 20 to 252 s each on 16 vCPUs (AMD EPYC).", "r²SCAN+rVV10 single point on a slab in our DFT code, with a search for lower electronic states, 2 runs (96 to 100 atoms): 98 to 360 s each on 16 vCPUs (AMD EPYC, Intel Xeon).", "optB88-vdW single point on a slab in our DFT code, with a search for lower electronic states, 2 runs (96 to 100 atoms): 34 to 100 s each on 16 vCPUs (AMD EPYC, Intel Xeon).", "RPBE single point on a slab in our DFT code, with a search for lower electronic states, 2 runs (96 to 100 atoms): 19 to 33 s each on 16 vCPUs (AMD EPYC, Intel Xeon).", "searches for saddles and their ends with a learned potential, and not DFT (100 atoms): 6 s on one shared H100.", "rev-vdW-DF2 force constants of an adsorbate by finite differences in our DFT code (100 atoms): 1,395 s on 16 vCPUs (Intel Xeon)."]}